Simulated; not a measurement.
{"formula": "NdVO4", "space_group": "I4_1/amd", "property": "the electronic and static permittivities, Born charges and optical vibrations at Γ", "method": {"name": "the dielectric response, starting from the crystal as relaxed in r²SCANh", "program": "our DFT code", "run_in": "r²SCANh", "as_run": ["Our DFT code calculated the response to a field and the vibrations at Γ by perturbation theory in r²SCANh, for the relaxed crystal."], "by_quantity": ["birefringence: r²SCANh, of the electrons alone, at long wavelengths; in size", "refractive index: r²SCANh, of the electrons alone, at long wavelengths"], "in_general": "Perturbation theory gives the electronic permittivity and, except in most magnets, the Born charges. Where it can't take the ground state's functional, another stands in. Harmonic vibrations give the ions' part. Against measurements, r²SCAN's electronic permittivity was typically 5% off (HSE06's 2%), at worst 31% high or 66% low, and the top frequency 3%. Across 120 crystals, r²SCAN's static permittivity was typically 4% off below 20, and 21% above. Our DFT code gives the electrons' response and force constants. A repeat uses VASP. Our own scripts take slopes where runs give only forces or Berry phases, impose symmetry and sum rules, find the modes, and apply Gonze and Lee's formulas.", "caveats": ["Our PAW files hold the 4f electrons of Nd in the core, as those of a trivalent ion, so its 4f moments and levels are left out unless a method treats that shell by name."]}, "notes": ["Our DFT code calculated the response to a field and the vibrations at Γ by perturbation theory in r²SCANh, for the relaxed crystal."], "values": {"electronic_permittivity": 3.75, "static_permittivity": 10.3, "refractive_index": 1.938, "birefringence": 0.19, "lowest_optical_vibration_at_Γ_in_cm⁻¹": 87, "highest_vibration_at_Γ_without_the_longitudinal_shift_in_cm⁻¹": 918, "highest_vibration_at_Γ_with_the_longitudinal_shift_in_cm⁻¹": 974}, "structure": {"origin_choice": 2, "cell": {"a": 7.344, "c": 6.425}, "sites": [["Nd", "4a", 0, 0.75, 0.125], ["V", "4b", 0, 0.25, 0.375], ["O", "16h", 0, 0.0711, 0.2067]], "relaxed_in": "r²SCANh", "starting_structure": "a measured one from the Crystallography Open Database"}, "notes_on_the_results": {"notes": ["Electronic permittivity ε∞, with the ions held: 3.51 in the plane of a and b and 4.25 along c, with a mean of 3.75. Well below the gap and above the vibrations, the mean gives a refractive index of 1.938, and the birefringence is 0.190, with the higher index for a field along c.", "Born charges in e, as means over directions: Nd +4.45 (principal values +4.16, +4.16 and +5.02), V +3.90 (principal values +3.41, +3.41 and +4.88), O −2.09 (principal values −3.96, −1.52 and −0.78).", "Static permittivity, with the ions free and the cell held: 8.97 in the plane of a and b and 13.0 along c, with a mean of 10.3. Of the 6.57 that the ions add to the mean, 2.36 comes from the vibration at 229 cm⁻¹ (kinetic energy 45% O, 43% Nd and 12% V), 2.35 from that at 171 cm⁻¹ (38% O, 36% Nd and 26% V) and 0.87 from that at 797 cm⁻¹ (67% O and 33% V). The polar vibrations' mean frequency, weighted by what each adds and taken over inverse squares, is 222 cm⁻¹.", "Optical vibrations at Γ, without the longitudinal shift, run from 87 to 918 cm⁻¹, and number 33. The lowest one's kinetic energy is 100% O, and the highest one's 100% O. With the field that a long polar wave brings, the highest frequency in any direction is 974 cm⁻¹, and that vibration's kinetic energy is 66% O and 34% V."]}, "run_times": {"this_calculation": ["Our DFT code, r²SCANh DFPT Γ-point phonons with their ground state (12 atoms, 45 k-points): 7.8 min on 16 vCPUs (AMD EPYC).", "Our DFT code, r²SCANh single point (12 atoms, 3×3×3 k-mesh): 14 s on 16 vCPUs (AMD EPYC).", "Our DFT code, r²SCANh DFPT permittivity and Born charges with their ground state (12 atoms, 3×3×3 k-mesh): 2.7 min on 16 vCPUs (AMD EPYC).", "Together these used 2.9 vCPU-hours."]}}